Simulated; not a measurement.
{"fragment": "SiF2CH3", "formula": "SiCH3F2", "face": "tetragonal MoSi₂(112)", "about": "Part of a network of reactions for the thermal atomic layer deposition of MoSi2 on itself. The slab was cut from the crystal at rev-vdW-DF2's lattice (a = 3.215, c = 7.867 Å), and is 8.3 Å thick, with its lowest 57% of atoms held and Si outermost. In rev-vdW-DF2 it had the lowest surface energy of 19 endings of 9 low-index faces that aren't polar, each in its smallest cell, at chemical potentials midway between those of the film's equilibria with its two neighbouring solids. In rev-vdW-DF2's tests of this slab with Cl, CO and an adatom, a finer k-mesh than the energies' moved an energy of adsorption by up to 0.02 eV (1.8%), a wider cell (where the site was the same) by 0.03 eV (2.3%), and more held layers by 0.09 eV (7.4%), where the percentages are of those energies' mean size. Its outer atoms shift off their symmetric places, in patterns that lie within 0.02 eV a cell of one another. The film is taken to be this form of the crystal, though it may grow in another, or be amorphous.", "method": "Plane-wave PAW DFT. rev-vdW-DF2 made the structures and vibrations, from starts that learned potentials proposed, and r²SCAN+rVV10, optB88-vdW and RPBE are single points on those structures. optB88-vdW is close kin to rev-vdW-DF2, so their agreement shows little, and RPBE has no dispersion, so it binds large fragments too weakly. A star marks what is adsorbed. Each fragment is alone in its cell on a clean face, where a film that grows is crowded and rough. Energies are electronic, with no zero-point energy unless they say so. The slab is Mo24Si60, with its lowest 48 atoms held, in a cell of 1.24 nm² by 25 Å, with a dipole correction. Its k-mesh is 2×2 shifted for structures and 3×3 for energies, which are extrapolated from a Gaussian smearing of 0.2 eV. Each energy had a search for lower electronic states. rev-vdW-DF2's also tested for a magnet, and the other methods have spin only where it found one. Free molecules and solids were relaxed in rev-vdW-DF2 too, in cells and meshes of their own, and each method has one cutoff for them and the slab. Atoms count as bonded within 1.22 times the sum of their covalent radii plus 0.1 Å, and hollows of different stacking aren't told apart. Wavenumbers are with the slab held still, so by the reduced mass the stretch of a bond to one of its atoms is too low, by up to about half where that atom is much the lighter.", "search": "The learned potential PET-MAD relaxed 112 starts, which were made by docking it at random sites. It then tried 64 changes to the lowest. Another learned potential relaxed 144 more starts. DFT relaxed 5 of the proposed structures.", "known_errors": ["Against 9 binding energies of H, O and small molecules on Ru, Rh and Ir, derived from measurements, the mean absolute error was 0.33 eV (29% of the mean size) in rev-vdW-DF2, 0.49 (43%) in r²SCAN+rVV10, 0.33 (29%) in optB88-vdW and 0.29 (25%) in RPBE. In rev-vdW-DF2, all of them were too strong. RPBE's error is mostly that of NH₃ and two alkanes, which it binds too weakly or not at all. In rev-vdW-DF2, 7 differences between them of over 0.2 eV (0.61 on average) were 25% off, and 100% had the right sign. So rev-vdW-DF2 missed our pass mark (0.2 eV and 25%, with differences under 50% off and 85% right in sign). Trends between faces are barely tested. No measured case had a halogen, a precursor or a large ligand, or was on Mo or a compound.", "A random 75 early fragments were searched again, about three times as hard and from another seed. In rev-vdW-DF2 that found a state over 0.1 eV lower (3% of a mean formation energy) in 6 of them, by at most 0.8 eV. The larger ones among them had had about 50 to 65 starts on PET-MAD, where later ones have 112."], "first_starts_that_became_something_else_on_PET-MAD": {"SiFCH3* + F*": 21, "CH3* + SiF2*": 2}, "formation_energy_eV": {"reaction": "CH4(g) + SiH4(g) + 2 HF(g) → SiF2CH3* + 3.5 H2(g)", "rev-vdW-DF2": -3.19, "r²SCAN+rVV10": -3.4, "optB88-vdW": -3.35, "RPBE": -2.46, "range": "0.94 eV, 30% of their mean size (0.21 eV without RPBE)", "signs": "agree"}, "in_rev-vdW-DF2": {"bonded": "Si to 1 Si", "bonds_to_the_slab_Å": {"Si5–Si(s)": [2.35]}, "own_bonds_Å": {"C1–H2": 1.1, "C1–H3": 1.1, "C1–H4": 1.1, "C1–Si5": 1.86, "Si5–F6": 1.61, "Si5–F7": 1.61}, "bader_charge_e": -0.06, "bader_charges_e": {"C1": -0.74, "H2": 0.03, "H3": 0.03, "H4": 0.03, "Si5": 2.32, "F6": -0.86, "F7": -0.86}, "work_function_eV": {"clean": 4.58, "with_it": 4.73}, "largest_move_of_a_slab_atom_Å": 0.13, "wavenumbers_cm-1": "21 27 31 137 140 154 156 224 297 373 674 748 767 819 870 1238 1395 1401 2946 3022 3029", "structure_Å": "C1 0.00 0.00 3.33; H2 -1.04 -0.21 3.04; H3 0.61 -0.87 3.05; H4 0.04 0.13 4.42; Si5 0.62 1.53 2.48; F6 -0.26 2.79 2.96; F7 2.12 1.83 2.99; Si(s) 0.66 1.50 0.13"}, "run_times": ["a search for a fragment's poses with the learned potential PET-MAD (91 atoms): 665 s on 16 vCPUs (AMD EPYC).", "relaxations with a learned potential, and not DFT (91 atoms): 29 s on one shared H100.", "rev-vdW-DF2 relaxation of a slab, 6 runs (84 to 91 atoms): 23 to 270 s each on 16 vCPUs (AMD EPYC).", "rev-vdW-DF2 single point on a slab, with a search for lower electronic states, 3 runs (84 to 91 atoms): 16 to 276 s each on 16 vCPUs (AMD EPYC).", "r²SCAN+rVV10 single point on a slab, with a search for lower electronic states, 2 runs (84 to 91 atoms): 92 to 131 s each on 16 vCPUs (AMD EPYC).", "optB88-vdW single point on a slab, with a search for lower electronic states, 2 runs (84 to 91 atoms): 29 to 54 s each on 16 vCPUs (AMD EPYC).", "RPBE single point on a slab, with a search for lower electronic states, 2 runs (84 to 91 atoms): 38 to 41 s each on 16 vCPUs (AMD EPYC).", "rev-vdW-DF2 force constants of an adsorbate by finite differences in the DFT code, 2 runs (91 atoms): 293 to 394 s each on 16 vCPUs (AMD EPYC)."]}